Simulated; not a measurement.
{"formula": "Ca2AgAl4Si3", "space_group": "P-4m2", "property": "plasma frequency and Fermi velocity", "method": {"name": "r²SCAN", "program": "The DFT code and BoltzTraP2 26.3.1", "known_error": "In our tests on 28 metals, its plasma frequencies missed the measured ones by 13% in the median and were mostly too high, most of all in the magnets Fe and FeSn, at 1.7 and 2.6 times the measured."}, "notes": ["BoltzTraP2 interpolated the bands from 4464 irreducible k-points. The sums over the Fermi surface are at 300 K, without spin–orbit coupling. The plasma frequency is Drude's, unscreened. All electrons are taken to have one mean free path λ, which isn't calculated. Correlations that make electrons heavier are left out."], "structure": {"cell": {"a": 4.374, "c": 10.291}, "sites": [["Ca", "2g", 0, 0.5, 0.2409], ["Ag", "1a", 0, 0, 0], ["Al", "1c", 0.5, 0.5, 0.5], ["Al", "1d", 0, 0, 0.5], ["Al", "2g", 0, 0.5, 0.8699], ["Si", "1b", 0.5, 0.5, 0], ["Si", "2g", 0, 0.5, 0.6287]], "relaxed_in": "r²SCAN", "starting_structure": "a calculated one from the Alexandria database"}, "values": {"plasma_frequency_eV": 4.64, "rms_fermi_velocity_1e5_m_per_s": 6.01, "resistivity_times_mean_free_path_1e-16_ohm_m2": 16.1, "lowest_plasma_frequency_eV": 1.82, "highest_plasma_frequency_eV": 5.53, "resistivity_times_mean_free_path_along_best_axis_1e-16_ohm_m2": 11.8, "resistivity_times_mean_free_path_along_worst_axis_1e-16_ohm_m2": 58.6}, "ground_state": {"method": "r²SCAN", "program": "dft", "energy_above_hull_meV_per_atom": 125, "magnetic_order": "none"}, "notes_on_the_results": {"notes": ["The plasma frequency is 5.53 eV in the ab plane and 1.82 along c, with a root mean square of 4.64. On their own k-mesh, these sums have 0.45 states per eV and atom at the Fermi level.", "The resistivity times λ is 11.8 × 10⁻¹⁶ Ω m² in the ab plane and 58.6 along c, with a harmonic mean of 16.1."]}, "run_times": {"this_property": ["r²SCAN single point with band energies (10 atoms, 256 k-points, bands at 50 k-points): 24 s on 4 vCPUs (AMD EPYC).", "r²SCAN single point with band energies, 12 runs (10 atoms, 256 k-points): from 6 s (bands at 115 k-points) to 34 s (bands at 1,672 k-points) on 16 vCPUs (AMD EPYC), summing to 3.9 min.", "BoltzTraP2, band interpolation and Boltzmann transport, 5 runs (10 atoms): from 3 s (4 bands, 50 irreducible k-points) to 22 s (6 bands, 1,672 irreducible k-points) on 4 vCPUs (AMD EPYC), summing to 42 s.", "BoltzTraP2, band interpolation and Boltzmann transport (10 atoms, 6 bands, 4,464 irreducible k-points): 1.7 min on 32 vCPUs (AMD EPYC).", "Together these used 2.0 vCPU-hours."]}}